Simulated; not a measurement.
{"formula": "ErPd2Si2", "space_group": "I4/mmm", "property": "relaxed structure and formation energy", "method": {"name": "r²SCAN", "program": "our DFT code", "known_error": "On compounds of trivalent lanthanides with 4f in the core in our tests, it missed measured volumes by 1.5% and five formation enthalpies by 0.1 eV per atom on average. Its competing phases and elements may have used one too. Put on one zero, their energies agreed within 0.13 meV per atom in nine of ten, but about one magnetic run in fifty ended in another state."}, "notes": ["A learned potential took the relaxation's first steps, and DFT finished it. No distortion of lower symmetry was looked for, except any that an order of spins or orbitals brings, so the crystal may be unstable against one.", "The hull is built from a list of measured and predicted phases of these elements, in the same method. Most of those were relaxed by a learned potential and then loosely by DFT, which in a few left the potential's cell as it was.", "The states at the Fermi level are averaged over about 0.1 eV.", "Er is calculated as trivalent, with its 4f electrons held in the core, so their moment and levels are left out. Its PAW file is pslibrary's, regenerated with an added f projector that was set by agreement with VASP."], "values": {"formation_energy_eV_per_atom": -0.961, "energy_above_hull_meV_per_atom": 0, "band_gap_eV": 0.0, "states_at_fermi_level_per_eV_per_atom": 0.42, "unenhanced_sommerfeld_coefficient_mJ_per_K2_per_mol_of_atoms": 0.99, "density_g_per_cm3": 8.67, "volume_Å3_per_atom": 16.71, "magnetic_order_without_4f_moments": "none", "dimensions_of_bonding": 3, "is_polar": false, "nearest_neighbours_Å": {"Si–Si": 2.3, "Pd–Si": 2.44, "Er–Si": 3.12}, "neighbours": {"Er": "8 Si at 3.12 Å and 8 Pd at 3.22 Å", "Pd": "4 Si at 2.44 Å, 4 Pd at 2.90 Å and 4 Er at 3.22 Å", "Si": "1 Si at 2.30 Å, 4 Pd at 2.44 Å and 4 Er at 3.12 Å"}, "lowest_mixture_of_other_formulas": [{"formula": "ErPd3Si2", "space_group": "C2/m", "share_of_atoms": 0.6, "formation_energy_eV_per_atom": -0.908, "structure_is_from": "Alexandria"}, {"formula": "ErPdSi2", "space_group": "Pnma", "share_of_atoms": 0.4, "formation_energy_eV_per_atom": -0.876, "structure_is_by_analogy": true}], "energy_above_that_mixture_meV_per_atom": -66}, "measured": ["Measured at an unlisted temperature: a = 4.072 Å and c = 9.855 Å (Tomala et al., Journal of Magnetism and Magnetic Materials 131, 345, 1994; COD 1541048). The relaxed volume is 2.3% larger. In the measured cell, the relaxed fractional coordinates put every atom within 0.01 Å of its measured place.", "The measured magnetic order is antiferromagnetic, incommensurate, with k near (0.557, 0, 0.150), at 1.7 K, by neutron diffraction, on a single crystal (Li et al., arXiv:1502.00773, 2015). The calculation holds the 4f electrons of Er in the core, and so leaves out their moments.", "The measured Néel temperature is about 4.2 K, by neutron diffraction, on a single crystal (Li et al., arXiv:1502.00773, 2015). The calculation holds the 4f electrons of Er in the core, and so leaves out their moments.", "The measured direction of the moments is mainly along c, at 3 K, by polarised neutron diffraction, on a single crystal (Li et al., arXiv:1502.00773, 2015). The calculation holds the 4f electrons of Er in the core, and so leaves out their moments.", "A real order can be non-collinear, or repeat over a longer distance than any of the few arrangements that are calculated.", "Measured: volume 16.34 Å³/atom (diffraction)."], "structure": {"cell": {"a": 4.108, "c": 9.902}, "sites": [["Er", "2a", 0, 0, 0], ["Pd", "4d", 0, 0.5, 0.25], ["Si", "4e", 0, 0, 0.3838]], "relaxed_in": "r²SCAN", "before_relaxation": {"source": "a measured one from the Crystallography Open Database", "space_group": "I4/mmm", "cell": {"a": 4.072, "c": 9.855}, "sites": [["Er", "2a", 0, 0, 0], ["Pd", "4d", 0, 0.5, 0.25], ["Si", "4e", 0, 0, 0.384]]}}, "notes_on_the_results": {"notes": ["The formation energy is relative to hcp Er (with weak ferromagnetic 5d moments in r²SCAN; another order or stacking of that metal may lie slightly lower), fcc Pd (ferromagnetic in r²SCAN, unlike the real metal; the moments lower it by about 10 meV per atom) and diamond Si.", "Learned potentials relaxed some other structures of this formula and put them higher, and DFT didn't calculate them. The nearest is in space group P4/nmm, and is estimated to lie about 65 meV per atom higher.", "The relaxed crystal is itself among the listed phases, one from the Materials Project, and the Materials Project or the COD lists a sample in its space group.", "Formation energies here have false steps from one lanthanide to the next. The energy above the hull mostly cancels these steps. These calculations overstate the lanthanides' contraction. In our r²SCAN tests against measured cells, insulators' volumes were typically 2% too large with Pr or Nd and 1 to 2% too small with Dy to Tm, against 0.5% too large with Y, La or Lu.", "No lower state came from starting with parallel spins."]}, "run_times": {"relaxation_and_ground_state": ["Our DFT code, r²SCAN single point, 5 runs (5 atoms): from 5 s (400 k-points, light settings) to 8 s (400 k-points, spin-polarised, light settings) on 4 vCPUs (AMD EPYC), summing to 34 s.", "Our DFT code, r²SCAN relaxation (5 atoms, 512 k-points, 5 steps): 9 s on 4 vCPUs (AMD EPYC).", "Our DFT code, r²SCAN single point with band energies (5 atoms, 512 k-points, bands at 284 k-points): 12 s on 4 vCPUs (AMD EPYC).", "Together these used 3.7 vCPU-minutes."]}}